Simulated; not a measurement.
{"formula": "SrCrTeO6", "space_group": "P312", "property": "Bader charges", "method": {"name": "r²SCAN, with Bader's analysis of the density", "program": "our DFT code", "known_error": "In our tests on over 100 crystals, our DFT code's and VASP's mean charges of an element differed by 0.01 e in the median, and by about 0.3 e at most, in perchlorates, where our DFT code's match a calculation with all the electrons."}, "notes": ["Sites are numbered by element in the order of the structure's list, and are given only where an element's atoms differ by 0.05 e or more.", "A range is over the atoms of one site, which the magnetic order or its distortion makes unlike.", "A Bader charge is not an oxidation state: in a salt it's usually smaller, and in an alloy it also counts how the atoms share the space.", "Our own script averages the atoms' charges, and gives any maximum of the density on a bond between two like atoms of a non-metal or metalloid to those atoms.", "The values leave out spin–orbit coupling.", "The remaining notes are on the crystal's structure and ground state.", "r²SCAN can choose the wrong magnetic order, or give one to a crystal that really has none."], "caution": "The crystal's structure or ground state is in some doubt; see the notes after the results.", "structure": {"cell": {"a": 5.118, "c": 5.395}, "sites": [["Sr", "1a", 0, 0, 0], ["Cr", "1d", "1/3", "2/3", 0.5], ["Te", "1f", "2/3", "1/3", 0.5], ["O", "6l", 0.002, 0.3846, 0.7002]], "relaxed_in": "r²SCAN", "starting_structure": "a calculated one, made by putting other elements into a structure from the Materials Project or the Crystallography Open Database and relaxing it with the learned potential PET-OMat"}, "values": {"mean_charges_e": {"Sr": 1.72, "Cr": 2.07, "Te": 3.4, "O": -1.2}, "charges_of_unlike_sites_e": {"O": {"from": -1.23, "to": -1.15}}, "mean_basin_volumes_Å3": {"Sr": 17.7, "Cr": 6.8, "Te": 8.7, "O": 14.9}}, "ground_state": {"method": "r²SCAN", "program": "our DFT code", "energy_above_hull_meV_per_atom": 13, "magnetic_order": "antiferromagnetic"}, "notes_on_the_results": {"notes": ["The remaining notes are on the crystal's structure and ground state.", "In its magnetic order, a distortion strains the crystal by up to 1.2% and shifts atoms by up to 0.08 Å, which is averaged out in the structure that is given.", "Without a U, the gap in r²SCAN of a compound with moments on an open d shell can be several times too narrow."]}, "run_times": {"this_property": ["Our DFT code, r²SCAN single point with Bader charges (36 atoms, 98 k-points, spin-polarised): 2.3 min on 16 vCPUs (AMD EPYC)."]}}